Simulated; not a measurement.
{"formula": "Sr4Bi6Se13", "space_group": "P2_1/m", "property": "effective masses", "method": {"name": "r²SCAN+rVV10 without spin–orbit coupling or phonons, as the bare bands' conductivity masses, averaged over each edge's carriers at 300 K", "program": "The DFT code and BoltzTraP2 26.3.1"}, "notes": ["A carrier's mass is the harmonic mean over directions.", "The distance to the next band is the least at one k-point, among the states within 0.1 eV of the edge.", "Spin–orbit coupling on its heavy atoms can change the masses markedly.", "Coordinates of k are in the reciprocal axes of the conventional cell.", "The remaining notes are on the crystal's structure and ground state.", "The ground state's band edges weren't searched for again with spin–orbit coupling, so its gap with that may be too wide. The ground state's two gaps alone don't show whether spin–orbit coupling has inverted the bands.", "Without spin–orbit coupling, the gap in r²SCAN+rVV10 of a compound of Pb, Bi or Po can be far wider than the real one, as it is in PbTe and Bi₂Te₃.", "With spin–orbit coupling a gap in r²SCAN+rVV10 is usually too narrow, unless the bands are inverted, so it needn't be nearer the real one than the gap without."], "caution": "Some of these results are doubtful; see the notes after them.", "values": {"electron_mass_mₑ": 0.2, "electron_masses_by_direction_mₑ": {"along b": 0.1, "along a": 0.18, "along c": 46}, "electron_density_of_states_mass_mₑ": 0.4, "effective_density_of_conduction_states_at_300_K_per_cm3": 6.2e+18, "conduction_bottom_at": "zone-boundary point k = (0.5, 0, −0.5)", "distance_to_the_next_conduction_band_eV": 0.17, "hole_mass_mₑ": 0.35, "hole_masses_by_direction_mₑ": {"along b": 0.21, "along a": 0.3, "along c": 3.6}, "hole_density_of_states_mass_mₑ": 0.54, "effective_density_of_valence_states_at_300_K_per_cm3": 1e+19, "valence_top_at": "zone-boundary point k = (0.5, 0, 0)", "distance_to_the_next_valence_band_eV": 0.08}, "structure": {"cell": {"a": 17.046, "b": 4.228, "c": 18.516, "beta": 90.63}, "sites": [["Sr", "2e", 0.0109, 0.25, 0.2538], ["Sr", "2e", 0.2702, 0.25, 0.3197], ["Sr", "2e", 0.4846, 0.25, 0.1592], ["Sr", "2e", 0.7426, 0.25, 0.2299], ["Bi", "2e", 0.0836, 0.25, 0.9224], ["Bi", "2e", 0.1066, 0.25, 0.5182], ["Bi", "2e", 0.3296, 0.25, 0.978], ["Bi", "2e", 0.5093, 0.25, 0.619], ["Bi", "2e", 0.6873, 0.25, 0.4554], ["Bi", "2e", 0.8264, 0.25, 0.8806], ["Se", "2e", 0.04, 0.25, 0.0901], ["Se", "2e", 0.1169, 0.25, 0.778], ["Se", "2e", 0.2347, 0.25, 0.6266], ["Se", "2e", 0.2809, 0.25, 0.1392], ["Se", "2e", 0.3768, 0.25, 0.8356], ["Se", "2e", 0.3941, 0.25, 0.461], ["Se", "2e", 0.5698, 0.25, 0.9832], ["Se", "2e", 0.5797, 0.25, 0.3216], ["Se", "2e", 0.6059, 0.25, 0.7363], ["Se", "2e", 0.8005, 0.25, 0.0563], ["Se", "2e", 0.8046, 0.25, 0.5622], ["Se", "2e", 0.858, 0.25, 0.7368], ["Se", "2e", 0.9776, 0.25, 0.4123]], "relaxed_in": "r²SCAN+rVV10", "starting_structure": "a measured one from the Crystallography Open Database"}, "ground_state": {"method": "r²SCAN+rVV10", "program": "dft", "energy_above_hull_meV_per_atom": 0, "magnetic_order": "none"}, "notes_on_the_results": {"notes": ["The valence band comes within 0.02 eV of its top at the zone-boundary point k = (0.5, 0, −0.5) too.", "HSE06 puts the conduction bottom at zone-boundary point k = (0.5, 0, 0), so the electrons' masses may differ from these.", "Spin–orbit coupling may invert these bands, which would make these masses false."], "on_the_method": {"known_error": "Spin–orbit coupling takes much of this crystal's gap, so these masses can be far off, which our tests don't cover."}}, "run_times": {"this_property": ["r²SCAN+rVV10 single point with band energies, 6 runs (46 atoms, 16 k-points): from 41 s (bands at 18 k-points) to 7.8 min (bands at 320 k-points) on 16 vCPUs (AMD EPYC), summing to 27 min.", "BoltzTraP2, band interpolation and Boltzmann transport (46 atoms, 7 bands, 595 irreducible k-points): 8 s on 4 vCPUs (AMD EPYC).", "Together these used 7.1 vCPU-hours."]}}